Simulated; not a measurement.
{"series": "Responses to fields and strains: Ga0.75Sc0.25N with 4 X on cation sites, in a cell of 48 formula units, stress-free", "what_changes": "the element X", "about": "These values are gathered from the members' own records, and the series may have further members that aren't given here. A pair of members is compared in the methods that have both. The methods disagree on it if two put it in opposite orders, each by more than any stated margin, and it's otherwise too close to tell if one is within that margin. Signs are counted likewise. A percentage is null where the mean size is within the margin. Agreement between methods doesn't show that they're right.", "quantities": [{"quantity": "the wurtzite phase's static permittivity along c", "methods_and_checks": ["DFT, for one domain at 0 K, from structures that the learned potential PET-MAD proposed. Each functional has its own relaxations. Against measurements, the static permittivity of stress-free cells in r²SCAN+rVV10 had errors of +0 to +1% (2 values) in GaN."], "members": [{"member": "B", "r²SCAN+rVV10": 12.68, "r²SCAN": 12.76, "PBEsol": 13.44, "LDA": 13.08, "HSE06": 12.29}, {"member": "Y", "r²SCAN+rVV10": 13.98, "r²SCAN": 14.02, "PBEsol": 14.82, "LDA": 14.46, "HSE06": 13.51}, {"member": "La", "r²SCAN+rVV10": 15.19, "r²SCAN": 15.2, "PBEsol": 16.09, "LDA": 15.8, "HSE06": 14.5}, {"member": "Lu", "r²SCAN+rVV10": 13.49, "r²SCAN": 13.51, "PBEsol": 14.26, "LDA": 13.91, "HSE06": 13.07}, {"member": "Gd", "r²SCAN+rVV10": 14.01, "r²SCAN": 14.05, "PBEsol": 14.84, "LDA": 14.5, "HSE06": 13.54}, {"member": "In", "r²SCAN+rVV10": 12.71, "r²SCAN": 12.78, "PBEsol": 13.44, "LDA": 13.03, "HSE06": 12.29}, {"member": "Al", "r²SCAN+rVV10": 12.44, "r²SCAN": 12.5, "PBEsol": 13.15, "LDA": 12.79, "HSE06": 12.09}], "agreement": {"margin": 0.05, "all methods": {"on_each_member's_sign": {"agree": 7, "disagree": 0}, "on_each_pair's_order": {"agree": 19, "disagree": 0, "too_close_to_tell": 2}}, "r²SCAN against r²SCAN+rVV10": {"on_each_member's_sign": {"agree": 7, "disagree": 0}, "on_each_pair's_order": {"agree": 19, "disagree": 0, "too_close_to_tell": 2}, "mean_difference": 0.0457, "mean_absolute_difference_as_percent_of_the_mean_size": 0.3, "mean_absolute_difference_in_changes_between_members_as_percent_of_their_mean_size": 2.7}, "PBEsol against r²SCAN+rVV10": {"on_each_member's_sign": {"agree": 7, "disagree": 0}, "on_each_pair's_order": {"agree": 19, "disagree": 0, "too_close_to_tell": 2}, "mean_difference": 0.791, "mean_absolute_difference_as_percent_of_the_mean_size": 5.9, "mean_absolute_difference_in_changes_between_members_as_percent_of_their_mean_size": 7.1}, "LDA against r²SCAN+rVV10": {"on_each_member's_sign": {"agree": 7, "disagree": 0}, "on_each_pair's_order": {"agree": 19, "disagree": 0, "too_close_to_tell": 2}, "mean_difference": 0.439, "mean_absolute_difference_as_percent_of_the_mean_size": 3.2, "mean_absolute_difference_in_changes_between_members_as_percent_of_their_mean_size": 10.1}, "HSE06 against r²SCAN+rVV10": {"on_each_member's_sign": {"agree": 7, "disagree": 0}, "on_each_pair's_order": {"agree": 19, "disagree": 0, "too_close_to_tell": 2}, "mean_difference": -0.459, "mean_absolute_difference_as_percent_of_the_mean_size": 3.4, "mean_absolute_difference_in_changes_between_members_as_percent_of_their_mean_size": 10.1}}}, {"quantity": "the wurtzite phase's e33, in C/m²", "methods_and_checks": ["DFT, for one domain at 0 K, from structures that the learned potential PET-MAD proposed. Each functional has its own relaxations. This quantity wasn't checked against measurements in GaN."], "members": [{"member": "B", "r²SCAN+rVV10": 1.57, "r²SCAN": 1.47, "PBEsol": 1.55, "LDA": 1.67, "HSE06": 1.49}, {"member": "Y", "r²SCAN+rVV10": 1.94, "r²SCAN": 1.84, "PBEsol": 1.95, "LDA": 2.07, "HSE06": 1.87}, {"member": "La", "r²SCAN+rVV10": 1.87, "r²SCAN": 1.76, "PBEsol": 1.89, "LDA": 2.03, "HSE06": 1.76}, {"member": "Lu", "r²SCAN+rVV10": 1.9, "r²SCAN": 1.79, "PBEsol": 1.88, "LDA": 2.0, "HSE06": 1.82}, {"member": "Gd", "r²SCAN+rVV10": 1.87, "r²SCAN": 1.77, "PBEsol": 1.88, "LDA": 2.0, "HSE06": 1.8}, {"member": "In", "r²SCAN+rVV10": 1.54, "r²SCAN": 1.44, "PBEsol": 1.48, "LDA": 1.58, "HSE06": 1.46}, {"member": "Al", "r²SCAN+rVV10": 1.6, "r²SCAN": 1.51, "PBEsol": 1.57, "LDA": 1.68, "HSE06": 1.54}], "agreement": {"margin": 0.015, "all methods": {"on_each_member's_sign": {"agree": 7, "disagree": 0}, "on_each_pair's_order": {"agree": 17, "disagree": 2, "too_close_to_tell": 2}}, "r²SCAN against r²SCAN+rVV10": {"on_each_member's_sign": {"agree": 7, "disagree": 0}, "on_each_pair's_order": {"agree": 20, "disagree": 0, "too_close_to_tell": 1}, "mean_difference": -0.101, "mean_absolute_difference_as_percent_of_the_mean_size": 5.8, "mean_absolute_difference_in_changes_between_members_as_percent_of_their_mean_size": 3.8}, "PBEsol against r²SCAN+rVV10": {"on_each_member's_sign": {"agree": 7, "disagree": 0}, "on_each_pair's_order": {"agree": 18, "disagree": 0, "too_close_to_tell": 3}, "mean_difference": -0.0129, "mean_absolute_difference_as_percent_of_the_mean_size": 1.4, "mean_absolute_difference_in_changes_between_members_as_percent_of_their_mean_size": 16.4}, "LDA against r²SCAN+rVV10": {"on_each_member's_sign": {"agree": 7, "disagree": 0}, "on_each_pair's_order": {"agree": 17, "disagree": 1, "too_close_to_tell": 3}, "mean_difference": 0.106, "mean_absolute_difference_as_percent_of_the_mean_size": 6.0, "mean_absolute_difference_in_changes_between_members_as_percent_of_their_mean_size": 23.0}, "HSE06 against r²SCAN+rVV10": {"on_each_member's_sign": {"agree": 7, "disagree": 0}, "on_each_pair's_order": {"agree": 20, "disagree": 0, "too_close_to_tell": 1}, "mean_difference": -0.0786, "mean_absolute_difference_as_percent_of_the_mean_size": 4.5, "mean_absolute_difference_in_changes_between_members_as_percent_of_their_mean_size": 8.5}}}, {"quantity": "the wurtzite phase's d33 with its plane clamped, in pm/V", "methods_and_checks": ["DFT, for one domain at 0 K, from structures that the learned potential PET-MAD proposed. Each functional has its own relaxations. This quantity wasn't checked against measurements in GaN."], "members": [{"member": "B", "r²SCAN+rVV10": 5.84, "r²SCAN": 5.46, "PBEsol": 6.11, "LDA": 6.29, "HSE06": 5.47}, {"member": "Y", "r²SCAN+rVV10": 8.62, "r²SCAN": 8.19, "PBEsol": 9.25, "LDA": 9.32, "HSE06": 8.23}, {"member": "La", "r²SCAN+rVV10": 8.33, "r²SCAN": 7.84, "PBEsol": 8.98, "LDA": 9.18, "HSE06": 7.74}, {"member": "Lu", "r²SCAN+rVV10": 8.36, "r²SCAN": 7.87, "PBEsol": 8.81, "LDA": 8.92, "HSE06": 7.94}, {"member": "Gd", "r²SCAN+rVV10": 8.22, "r²SCAN": 7.78, "PBEsol": 8.8, "LDA": 8.9, "HSE06": 7.82}, {"member": "In", "r²SCAN+rVV10": 5.94, "r²SCAN": 5.59, "PBEsol": 6.04, "LDA": 6.12, "HSE06": 5.54}, {"member": "Al", "r²SCAN+rVV10": 6.0, "r²SCAN": 5.66, "PBEsol": 6.23, "LDA": 6.33, "HSE06": 5.7}], "agreement": {"margin": 0.05, "all methods": {"on_each_member's_sign": {"agree": 7, "disagree": 0}, "on_each_pair's_order": {"agree": 16, "disagree": 3, "too_close_to_tell": 2}}, "r²SCAN against r²SCAN+rVV10": {"on_each_member's_sign": {"agree": 7, "disagree": 0}, "on_each_pair's_order": {"agree": 20, "disagree": 0, "too_close_to_tell": 1}, "mean_difference": -0.417, "mean_absolute_difference_as_percent_of_the_mean_size": 5.7, "mean_absolute_difference_in_changes_between_members_as_percent_of_their_mean_size": 5.1}, "PBEsol against r²SCAN+rVV10": {"on_each_member's_sign": {"agree": 7, "disagree": 0}, "on_each_pair's_order": {"agree": 18, "disagree": 1, "too_close_to_tell": 2}, "mean_difference": 0.416, "mean_absolute_difference_as_percent_of_the_mean_size": 5.7, "mean_absolute_difference_in_changes_between_members_as_percent_of_their_mean_size": 17.8}, "LDA against r²SCAN+rVV10": {"on_each_member's_sign": {"agree": 7, "disagree": 0}, "on_each_pair's_order": {"agree": 17, "disagree": 1, "too_close_to_tell": 3}, "mean_difference": 0.536, "mean_absolute_difference_as_percent_of_the_mean_size": 7.3, "mean_absolute_difference_in_changes_between_members_as_percent_of_their_mean_size": 19.2}, "HSE06 against r²SCAN+rVV10": {"on_each_member's_sign": {"agree": 7, "disagree": 0}, "on_each_pair's_order": {"agree": 19, "disagree": 1, "too_close_to_tell": 1}, "mean_difference": -0.41, "mean_absolute_difference_as_percent_of_the_mean_size": 5.6, "mean_absolute_difference_in_changes_between_members_as_percent_of_their_mean_size": 6.3}}}, {"quantity": "the wurtzite phase's thickness coupling kt², in %", "methods_and_checks": ["DFT, for one domain at 0 K, from structures that the learned potential PET-MAD proposed. Each functional has its own relaxations. This quantity wasn't checked against measurements in GaN."], "members": [{"member": "B", "r²SCAN+rVV10": 7.5, "r²SCAN": 6.6, "PBEsol": 7.4, "LDA": 8.3, "HSE06": 7.0}, {"member": "Y", "r²SCAN+rVV10": 11.9, "r²SCAN": 10.8, "PBEsol": 12.1, "LDA": 13.1, "HSE06": 11.4}, {"member": "La", "r²SCAN+rVV10": 10.4, "r²SCAN": 9.3, "PBEsol": 10.6, "LDA": 11.7, "HSE06": 9.6}, {"member": "Lu", "r²SCAN+rVV10": 11.7, "r²SCAN": 10.6, "PBEsol": 11.6, "LDA": 12.7, "HSE06": 11.1}, {"member": "Gd", "r²SCAN+rVV10": 11.0, "r²SCAN": 10.0, "PBEsol": 11.2, "LDA": 12.2, "HSE06": 10.5}, {"member": "In", "r²SCAN+rVV10": 7.5, "r²SCAN": 6.7, "PBEsol": 7.0, "LDA": 7.7, "HSE06": 6.9}, {"member": "Al", "r²SCAN+rVV10": 8.0, "r²SCAN": 7.2, "PBEsol": 7.8, "LDA": 8.6, "HSE06": 7.6}], "agreement": {"margin": 0.15, "all methods": {"on_each_member's_sign": {"agree": 7, "disagree": 0}, "on_each_pair's_order": {"agree": 20, "disagree": 0, "too_close_to_tell": 1}}, "r²SCAN against r²SCAN+rVV10": {"on_each_member's_sign": {"agree": 7, "disagree": 0}, "on_each_pair's_order": {"agree": 20, "disagree": 0, "too_close_to_tell": 1}, "mean_difference": -0.971, "mean_absolute_difference_as_percent_of_the_mean_size": 10.0, "mean_absolute_difference_in_changes_between_members_as_percent_of_their_mean_size": 6.9}, "PBEsol against r²SCAN+rVV10": {"on_each_member's_sign": {"agree": 7, "disagree": 0}, "on_each_pair's_order": {"agree": 20, "disagree": 0, "too_close_to_tell": 1}, "mean_difference": -0.0429, "mean_absolute_difference_as_percent_of_the_mean_size": 2.2, "mean_absolute_difference_in_changes_between_members_as_percent_of_their_mean_size": 13.0}, "LDA against r²SCAN+rVV10": {"on_each_member's_sign": {"agree": 7, "disagree": 0}, "on_each_pair's_order": {"agree": 20, "disagree": 0, "too_close_to_tell": 1}, "mean_difference": 0.9, "mean_absolute_difference_as_percent_of_the_mean_size": 9.3, "mean_absolute_difference_in_changes_between_members_as_percent_of_their_mean_size": 19.9}, "HSE06 against r²SCAN+rVV10": {"on_each_member's_sign": {"agree": 7, "disagree": 0}, "on_each_pair's_order": {"agree": 20, "disagree": 0, "too_close_to_tell": 1}, "mean_difference": -0.557, "mean_absolute_difference_as_percent_of_the_mean_size": 5.7, "mean_absolute_difference_in_changes_between_members_as_percent_of_their_mean_size": 6.1}}}, {"quantity": "the wurtzite phase's C33, in GPa", "methods_and_checks": ["DFT, for one domain at 0 K, from structures that the learned potential PET-MAD proposed. Each functional has its own relaxations. Against measurements, the stiffness of stress-free cells in r²SCAN+rVV10 had errors of −2 to +5% (5 values) in GaN."], "members": [{"member": "B", "r²SCAN+rVV10": 268.0, "r²SCAN": 269.0, "PBEsol": 254.0, "LDA": 266.0, "HSE06": 272.0}, {"member": "Y", "r²SCAN+rVV10": 225.0, "r²SCAN": 225.0, "PBEsol": 211.0, "LDA": 222.0, "HSE06": 227.0}, {"member": "La", "r²SCAN+rVV10": 225.0, "r²SCAN": 224.0, "PBEsol": 210.0, "LDA": 221.0, "HSE06": 228.0}, {"member": "Lu", "r²SCAN+rVV10": 227.0, "r²SCAN": 228.0, "PBEsol": 214.0, "LDA": 224.0, "HSE06": 230.0}, {"member": "Gd", "r²SCAN+rVV10": 228.0, "r²SCAN": 228.0, "PBEsol": 214.0, "LDA": 225.0, "HSE06": 230.0}, {"member": "In", "r²SCAN+rVV10": 258.0, "r²SCAN": 259.0, "PBEsol": 246.0, "LDA": 259.0, "HSE06": 263.0}, {"member": "Al", "r²SCAN+rVV10": 267.0, "r²SCAN": 267.0, "PBEsol": 252.0, "LDA": 265.0, "HSE06": 270.0}], "agreement": {"margin": 1.5, "all methods": {"on_each_member's_sign": {"agree": 7, "disagree": 0}, "on_each_pair's_order": {"agree": 18, "disagree": 0, "too_close_to_tell": 3}}, "r²SCAN against r²SCAN+rVV10": {"on_each_member's_sign": {"agree": 7, "disagree": 0}, "on_each_pair's_order": {"agree": 18, "disagree": 0, "too_close_to_tell": 3}, "mean_difference": 0.286, "mean_absolute_difference_as_percent_of_the_mean_size": 0.2, "mean_absolute_difference_in_changes_between_members_as_percent_of_their_mean_size": 3.7}, "PBEsol against r²SCAN+rVV10": {"on_each_member's_sign": {"agree": 7, "disagree": 0}, "on_each_pair's_order": {"agree": 18, "disagree": 0, "too_close_to_tell": 3}, "mean_difference": -13.9, "mean_absolute_difference_as_percent_of_the_mean_size": 5.7, "mean_absolute_difference_in_changes_between_members_as_percent_of_their_mean_size": 5.3}, "LDA against r²SCAN+rVV10": {"on_each_member's_sign": {"agree": 7, "disagree": 0}, "on_each_pair's_order": {"agree": 18, "disagree": 0, "too_close_to_tell": 3}, "mean_difference": -2.29, "mean_absolute_difference_as_percent_of_the_mean_size": 1.1, "mean_absolute_difference_in_changes_between_members_as_percent_of_their_mean_size": 7.4}, "HSE06 against r²SCAN+rVV10": {"on_each_member's_sign": {"agree": 7, "disagree": 0}, "on_each_pair's_order": {"agree": 18, "disagree": 0, "too_close_to_tell": 3}, "mean_difference": 3.14, "mean_absolute_difference_as_percent_of_the_mean_size": 1.3, "mean_absolute_difference_in_changes_between_members_as_percent_of_their_mean_size": 5.3}}}]}